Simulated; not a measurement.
{"formula": "Yb2O2(CO3)", "space_group": "Cmcm", "property": "magnetic ground state among collinear orders", "method": {"name": "r²SCAN", "program": "dft", "known_error": "On compounds of Ce, Yb and the actinides in our tests, it told rightly whether a magnet has a net moment or is an antiferromagnet in 29 of 41, and gave moments to 30 of 43 that have no magnetic order. Its competing phases and elements may have used any of our builds. Put on one zero, their energies agreed within 0.13 meV per atom in nine of ten, but about one magnetic run in fifty ended in another state."}, "notes": ["The moments are spins alone, and a site's is that within a sphere whose radius is about 0.4 of its atom's shortest bond.", "A label such as O2 counts that element's sites, in the structure's order.", "The values with spin–orbit coupling rest on a further run, with no atom moved and the spins started along c. All the others leave it out.", "r²SCAN binds trivalent Yb too weakly, by about 0.6 eV for each Yb atom beyond its usual error, and divalent YbCl₂ by 0.4, in our tests against measurement. It also puts Yb's filled 4f levels too high, which narrows the gap of a compound of divalent Yb or closes it.", "Beside the open 4f shell of trivalent Ce, Eu or Yb, the gap in r²SCAN usually opens at the 4f levels, and was 4 to 8 times too narrow in our tests on five oxides."], "caution": "Some of these results are doubtful; see the notes after them.", "structure": {"cell": {"a": 3.725, "b": 6.731, "c": 14.812}, "sites": [["Yb", "8f", 0, 0.1666, 0.0928], ["C", "4c", 0, 0.4251, 0.25], ["O", "4c", 0, 0.2367, 0.25], ["O", "8f", 0, 0.1635, 0.5572], ["O", "8f", 0, 0.4864, 0.673]], "relaxed_in": "r²SCAN", "starting_structure": "a guess, made by putting other elements into another crystal's structure, and relaxing or resizing it with learned potentials"}, "values": {"magnetic_order": "antiferromagnetic", "kind_of_order_is_decided_in_this_method": true, "net_moment_μB_per_formula_unit": 0.0, "site_moments_μB": {"Yb": [0.91, -0.91], "O2": [0.05, -0.05]}, "with_spin_orbit": {"sizes_of_spin_moments_μB": {"Yb": 0.84}}, "without_it_on_the_same_k_points": {"sizes_of_spin_moments_μB": {"Yb": 0.91}}, "list_of_orders": [{"order": "the ground state's order (spins opposed in none of the Yb–Yb pairs at 3.50 Å, none at 3.55 Å and all at 4.66 Å)", "energy_meV_per_magnetic_atom": -1.7}, {"order": "spins opposed in none of the Yb–Yb pairs at 3.50 Å, all at 3.55 Å and all at 4.66 Å", "energy_meV_per_magnetic_atom": -1.6}, {"order": "spins opposed in half of the Yb–Yb pairs at 3.50 Å, none at 3.55 Å and all at 4.66 Å", "energy_meV_per_magnetic_atom": -0.9}, {"order": "spins opposed in all of the Yb–Yb pairs at 3.50 Å, none at 3.55 Å and all at 4.66 Å", "energy_meV_per_magnetic_atom": -0.4}, {"order": "parallel spins", "energy_meV_per_magnetic_atom": 0}]}, "ground_state": {"method": "r²SCAN", "program": "dft", "energy_above_hull_meV_per_atom": 0}, "notes_on_the_results": {"notes": ["By their coarse meshes of k-points, the list's energies can be several meV off.", "Spins are parallel out to 3.85 Å, and opposed in all of the Yb–Yb pairs at 4.66 Å and in none at 5.14 Å. The spins form (001) layers 2.8 to 4.7 Å apart, two up and two down. The pairs that O bridges at over 140° are Yb–O–Yb at 4.66 Å (157°), all opposed.", "This is the lowest state found from 14 collinear starts. The list's distances and energies, per Yb, are from rougher runs with fewer k-points, on the structure relaxed from parallel spins. With the full k-points, and relaxed only where that promised a gain, this state lies 1.7 meV per Yb below parallel spins. Relaxing this order promised next to no gain, so its structure is the one to which the parallel start relaxed. The list leaves out further states, from −0.3 up."]}}